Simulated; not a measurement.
{"formula": "Ti5Ta5Ge6", "space_group": "Amm2", "property": "plasma frequency and Fermi velocity", "method": {"name": "r²SCAN", "program": "The DFT code and BoltzTraP2 26.3.1", "known_error": "In our tests on 28 metals, its plasma frequencies missed the measured ones by 13% in the median and were mostly too high, most of all in the magnets Fe and FeSn, at 1.7 and 2.6 times the measured."}, "notes": ["BoltzTraP2 interpolated the bands from 150 irreducible k-points. The sums over the Fermi surface are at 300 K, without spin–orbit coupling. The plasma frequency is Drude's, unscreened. All electrons are taken to have one mean free path λ, which isn't calculated. Correlations that make electrons heavier are left out."], "values": {"plasma_frequency_eV": 2.49, "rms_fermi_velocity_1e5_m_per_s": 2.4, "resistivity_times_mean_free_path_1e-16_ohm_m2": 20.7, "lowest_plasma_frequency_eV": 1.54, "highest_plasma_frequency_eV": 3.64, "resistivity_times_mean_free_path_along_best_axis_1e-16_ohm_m2": 10.7, "resistivity_times_mean_free_path_along_worst_axis_1e-16_ohm_m2": 40.7}, "structure": {"cell": {"a": 5.142, "b": 13.395, "c": 7.463}, "sites": [["Ti", "2a", 0, 0, 0], ["Ti", "8f", 0.2487, 0.1659, 0.282], ["Ta", "2b", 0.5, 0, 0.5825], ["Ta", "4d", 0, 0.1265, 0.6497], ["Ta", "4e", 0.5, 0.1206, 0.9007], ["Ge", "2a", 0, 0, 0.3774], ["Ge", "2b", 0.5, 0, 0.183], ["Ge", "4d", 0, 0.1951, 0.978], ["Ge", "4e", 0.5, 0.2013, 0.58]], "relaxed_in": "r²SCAN", "starting_structure": "a calculated one from the Alexandria database"}, "ground_state": {"method": "r²SCAN", "program": "dft", "energy_above_hull_meV_per_atom": 16, "magnetic_order": "none"}, "notes_on_the_results": {"notes": ["The plasma frequency is 3.64 eV along a, 1.75 along c and 1.54 along b, with a root mean square of 2.49. On their own k-mesh, these sums have 0.67 states per eV and atom at the Fermi level.", "The resistivity times λ is 10.7 × 10⁻¹⁶ Ω m² along a, 37.2 along c and 40.7 along b, with a harmonic mean of 20.7."]}, "run_times": {"this_property": ["r²SCAN single point with band energies, 3 runs (16 atoms, 192 k-points): from 13 s (bands at 150 k-points) to 70 s (bands at 320 k-points) on 16 vCPUs, summing to 1.8 min.", "BoltzTraP2, band interpolation and Boltzmann transport, 2 runs (16 atoms, 8 bands): 5 s (60 irreducible k-points) and 6 s (150 irreducible k-points) on 4 vCPUs (Intel Xeon).", "Together these used 29 vCPU-minutes."]}}